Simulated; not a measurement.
{"formula": "Sc6SiS5", "space_group": "C2/m", "property": "surface energy and work function", "of": {"face": "(1 3 1)", "termination": "Sc6SiS5, with Sc6SiS5 at 2.63 Å beneath it as cut"}, "method": {"name": "r²SCAN on a slab", "program": "dft", "known_error": "In our r²SCAN tests, work functions were 0.2 eV too low on average and up to 0.7 (37 faces of 16 crystals), and five elements' mean surface energies within 21% of measurement; compounds' are untested."}, "notes": ["The surface stress is rough: in our test on one face of a metal, it went from 0.8 to 1.9 N/m with the mesh and the thickness.", "The cut breaks 12.0 Sc–S (2.63 to 2.66 Å) and 2.4 Sc–Si (2.59 Å) bonds per nm², for the two new faces together.", "The slab is bare and stoichiometric. A learned potential (PET-OMat) chose its cut and starting positions, from which r²SCAN relaxed it. A reconstruction may have been missed, and no other thickness was tried."], "structure": {"cell": {"a": 6.442, "b": 11.165, "c": 6.446, "beta": 109.47}, "sites": [["Sc", "4i", 0.2467, 0, 0.7549], ["Sc", "8j", 0.2464, 0.1638, 0.247], ["Si", "2a", 0, 0, 0], ["S", "2d", 0, 0.5, 0.5], ["S", "4g", 0, 0.3332, 0], ["S", "4h", 0, 0.1681, 0.5]], "relaxed_in": "r²SCAN", "starting_structure": "a calculated one from the Alexandria database", "slab": {"atoms": 48, "thickness_A": 10.5, "surface_cell": {"a": 8.32, "b": 10.52, "gamma": 71.5}}}, "values": {"surface_energy_J_per_m2": 0.69, "work_function_eV": 2.98, "tensile_surface_stress_averaged_over_directions_N_per_m": 1.7, "outer_atoms_move_out_from_slab_middle_A": {"Sc": {"least": -0.27, "greatest": -0.14}, "S": 0.08, "Si": 0.25}}, "ground_state": {"method": "r²SCAN", "program": "dft", "energy_above_hull_meV_per_atom": 3, "magnetic_order": "none"}, "run_times": {"this_property": ["The learned potential PET-OMat, first guess at the structure, which DFT may not use (12 atoms): 11 s on 4 vCPUs (AMD EPYC).", "The learned potential PET-OMat, screening and relaxations of candidate slabs, 3 runs (at most 112 atoms): from 23 s (1 face) to 3.5 min (17 faces) on 16 vCPUs, summing to 4.3 min.", "r²SCAN relaxation in a fixed cell, 3 runs (cell with vacuum): from 22 s (24 atoms, 36 k-points, 5 steps) to 52 s (48 atoms, 20 k-points, 4 steps) on 16 vCPUs (AMD EPYC), summing to 1.7 min.", "r²SCAN single point, 4 runs: from 28 s (12 atoms, 972 k-points) to 62 s (48 atoms, 42 k-points, cell with vacuum) on 16 vCPUs (AMD EPYC), summing to 2.6 min.", "r²SCAN single point (12 atoms, 1,050 k-points): 52 s on 16 vCPUs (Intel Xeon).", "r²SCAN single point (12 atoms, 1,000 k-points): 3 s on one H100 GPU.", "Together these used 2.5 vCPU-hours and 3 s of an H100.", "These runs were for 3 cuts of its faces together."]}}